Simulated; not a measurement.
{"formula": "BaZnCl4", "space_group": "Pnna", "property": "infrared spectrum", "method": {"name": "r²SCAN+rVV10, from the harmonic vibrations at Γ and the Born charges, with the response to a field in r²SCAN", "program": "dft", "known_error": "In our tests of r²SCAN on 200 measured infrared and Raman lines of 41 crystals, half of the frequencies were within 1.6% and nine in ten within 7%, soft ones worst, but no intensity was compared with a measurement."}, "notes": ["By symmetry, the optical modes are 8Ag + 9B1g + 10B2g + 9B3g, seen in Raman spectra alone; 8B1u + 9B2u + 8B3u, seen in infrared spectra alone; and 8Au, seen in neither.", "Only a few kinds of bond are examined in naming a mode's motion, so it may also stretch others.", "The lines are at their harmonic, transverse frequencies. Stability away from Γ wasn't calculated. Intensities are areas, averaged over directions and for a mole of the formula as it's written. A relative one has the largest as 100, and is null where symmetry forbids the line. Brackets give the direction of the field that is absorbed. Only the main shares of the kinetic energy are given.", "The remaining notes are on the crystal's structure and ground state.", "The gap of a halide in r²SCAN+rVV10 is typically 25 to 35% too narrow, by our tests."], "caution": "Some of these results are doubtful; see the notes after them.", "structure": {"cell": {"a": 7.237, "b": 9.762, "c": 9.485}, "sites": [["Ba", "4d", 0.1796, 0.25, 0.25], ["Zn", "4c", 0.25, 0, 0.6786], ["Cl", "8e", 0.0033, 0.5397, 0.314], ["Cl", "8e", 0.163, 0.685, 0.9486]], "relaxed_in": "r²SCAN+rVV10", "starting_structure": "a calculated one from the Materials Project"}, "values": {"infrared_active_lines": 25, "strongest_line_cm-1": 278, "its_intensity_km_per_mol": 121, "total_intensity_km_per_mol": 795, "highest_polar_longitudinal_frequency_cm-1": 317, "lines": [{"frequency_cm-1": 19, "symmetry": "B2g", "relative_intensity": null, "raman_active": true, "kinetic_energy": "Ba 55%, Cl 32%"}, {"frequency_cm-1": 31, "symmetry": "B2g", "relative_intensity": null, "raman_active": true, "kinetic_energy": "Cl 50%, Ba 46%"}, {"frequency_cm-1": 39, "symmetry": "B3g", "relative_intensity": null, "raman_active": true, "kinetic_energy": "Cl 53%, Zn 26%, Ba 22%"}, {"frequency_cm-1": 44, "symmetry": "B3g", "relative_intensity": null, "raman_active": true, "kinetic_energy": "Cl 49%, Zn 31%, Ba 20%", "motion": "shifts ZnCl₄ groups"}, {"frequency_cm-1": 50, "symmetry": "B2u (∥ b)", "relative_intensity": 7, "raman_active": false, "kinetic_energy": "Cl 80%"}, {"frequency_cm-1": 52, "symmetry": "B1g", "relative_intensity": null, "raman_active": true, "kinetic_energy": "Cl 43%, Ba 32%, Zn 24%"}, {"frequency_cm-1": 55, "symmetry": "B3u (∥ a)", "relative_intensity": 5, "raman_active": false, "kinetic_energy": "Cl 75%, Zn 19%"}, {"frequency_cm-1": 59, "symmetry": "Ag", "relative_intensity": null, "raman_active": true, "kinetic_energy": "Ba 53%, Cl 47%"}, {"frequency_cm-1": 60, "symmetry": "Au", "relative_intensity": null, "raman_active": false, "kinetic_energy": "Zn 50%, Cl 49%", "motion": "shifts ZnCl₄ groups"}, {"frequency_cm-1": 60, "symmetry": "B2g", "relative_intensity": null, "raman_active": true, "kinetic_energy": "Ba 41%, Cl 38%, Zn 21%"}, {"frequency_cm-1": 64, "symmetry": "B2u (∥ b)", "relative_intensity": 1, "raman_active": false, "kinetic_energy": "Ba 57%, Cl 23%, Zn 21%"}, {"frequency_cm-1": 67, "symmetry": "Ag", "relative_intensity": null, "raman_active": true, "kinetic_energy": "Cl 50%, Zn 40%", "motion": "shifts ZnCl₄ groups"}, {"frequency_cm-1": 72, "symmetry": "B1g", "relative_intensity": null, "raman_active": true, "kinetic_energy": "Cl 64%, Zn 25%"}, {"frequency_cm-1": 73, "symmetry": "B1u (∥ c)", "relative_intensity": 1, "raman_active": false, "kinetic_energy": "Ba 47%, Zn 32%, Cl 21%"}, {"frequency_cm-1": 75, "symmetry": "Ag", "relative_intensity": null, "raman_active": true, "kinetic_energy": "Cl 58%, Ba 23%, Zn 19%"}, {"frequency_cm-1": 79, "symmetry": "B1u (∥ c)", "relative_intensity": 28, "raman_active": false, "kinetic_energy": "Ba 64%, Cl 36%"}, {"frequency_cm-1": 80, "symmetry": "Au", "relative_intensity": null, "raman_active": false, "kinetic_energy": "Ba 83%, Cl 16%"}, {"frequency_cm-1": 81, "symmetry": "B3u (∥ a)", "relative_intensity": 0, "raman_active": false, "kinetic_energy": "Cl 78%, Zn 17%", "motion": "turns ZnCl₄ groups"}, {"frequency_cm-1": 81, "symmetry": "B2u (∥ b)", "relative_intensity": 10, "raman_active": false, "kinetic_energy": "Cl 61%, Zn 27%"}, {"frequency_cm-1": 83, "symmetry": "B1g", "relative_intensity": null, "raman_active": true, "kinetic_energy": "Cl 50%, Ba 47%"}, {"frequency_cm-1": 87, "symmetry": "B1u (∥ c)", "relative_intensity": 5, "raman_active": false, "kinetic_energy": "Cl 87%"}, {"frequency_cm-1": 91, "symmetry": "Au", "relative_intensity": null, "raman_active": false, "kinetic_energy": "Cl 99%", "motion": "turns ZnCl₄ groups"}, {"frequency_cm-1": 92, "symmetry": "B3u (∥ a)", "relative_intensity": 24, "raman_active": false, "kinetic_energy": "Cl 56%, Zn 39%"}, {"frequency_cm-1": 93, "symmetry": "B2g", "relative_intensity": null, "raman_active": true, "kinetic_energy": "Zn 43%, Cl 40%, Ba 17%", "motion": "shifts ZnCl₄ groups"}, {"frequency_cm-1": 96, "symmetry": "B2u (∥ b)", "relative_intensity": 0, "raman_active": false, "kinetic_energy": "Cl 78%, Zn 22%"}, {"frequency_cm-1": 99, "symmetry": "B3g", "relative_intensity": null, "raman_active": true, "kinetic_energy": "Cl 70%, Zn 26%"}, {"frequency_cm-1": 99, "symmetry": "B2g", "relative_intensity": null, "raman_active": true, "kinetic_energy": "Cl 65%, Zn 29%"}, {"frequency_cm-1": 106, "symmetry": "B2u (∥ b)", "relative_intensity": 10, "raman_active": false, "kinetic_energy": "Ba 59%, Cl 29%"}, {"frequency_cm-1": 110, "symmetry": "B3g", "relative_intensity": null, "raman_active": true, "kinetic_energy": "Cl 75%, Zn 23%"}, {"frequency_cm-1": 110, "symmetry": "B1g", "relative_intensity": null, "raman_active": true, "kinetic_energy": "Ba 77%, Cl 16%"}, {"frequency_cm-1": 115, "symmetry": "B2g", "relative_intensity": null, "raman_active": true, "kinetic_energy": "Cl 84%"}, {"frequency_cm-1": 123, "symmetry": "B3u (∥ a)", "relative_intensity": 17, "raman_active": false, "kinetic_energy": "Cl 46%, Ba 32%, Zn 22%"}, {"frequency_cm-1": 128, "symmetry": "B3g", "relative_intensity": null, "raman_active": true, "kinetic_energy": "Ba 47%, Cl 45%"}, {"frequency_cm-1": 134, "symmetry": "Ag", "relative_intensity": null, "raman_active": true, "kinetic_energy": "Cl 98%", "motion": "bends ZnCl₄ groups"}, {"frequency_cm-1": 136, "symmetry": "B1u (∥ c)", "relative_intensity": 0, "raman_active": false, "kinetic_energy": "Cl 91%", "motion": "bends ZnCl₄ groups"}, {"frequency_cm-1": 137, "symmetry": "Au", "relative_intensity": null, "raman_active": false, "kinetic_energy": "Cl 75%, Zn 19%", "motion": "bends ZnCl₄ groups"}, {"frequency_cm-1": 137, "symmetry": "B1g", "relative_intensity": null, "raman_active": true, "kinetic_energy": "Cl 93%"}, {"frequency_cm-1": 143, "symmetry": "Au", "relative_intensity": null, "raman_active": false, "kinetic_energy": "Cl 91%"}, {"frequency_cm-1": 144, "symmetry": "B2u (∥ b)", "relative_intensity": 48, "raman_active": false, "kinetic_energy": "Cl 85%"}, {"frequency_cm-1": 149, "symmetry": "B3u (∥ a)", "relative_intensity": 48, "raman_active": false, "kinetic_energy": "Cl 86%"}, {"frequency_cm-1": 150, "symmetry": "Ag", "relative_intensity": null, "raman_active": true, "kinetic_energy": "Cl 92%", "motion": "bends ZnCl₄ groups"}, {"frequency_cm-1": 150, "symmetry": "B1u (∥ c)", "relative_intensity": 13, "raman_active": false, "kinetic_energy": "Cl 67%, Ba 27%"}, {"frequency_cm-1": 151, "symmetry": "B2g", "relative_intensity": null, "raman_active": true, "kinetic_energy": "Cl 77%, Ba 19%"}, {"frequency_cm-1": 153, "symmetry": "B3g", "relative_intensity": null, "raman_active": true, "kinetic_energy": "Cl 91%"}, {"frequency_cm-1": 158, "symmetry": "B1g", "relative_intensity": null, "raman_active": true, "kinetic_energy": "Cl 90%", "motion": "bends ZnCl₄ groups"}, {"frequency_cm-1": 160, "symmetry": "B1g", "relative_intensity": null, "raman_active": true, "kinetic_energy": "Cl 78%, Ba 15%", "motion": "bends ZnCl₄ groups"}, {"frequency_cm-1": 167, "symmetry": "B2u (∥ b)", "relative_intensity": 44, "raman_active": false, "kinetic_energy": "Cl 70%, Zn 22%", "motion": "bends ZnCl₄ groups"}, {"frequency_cm-1": 171, "symmetry": "Ag", "relative_intensity": null, "raman_active": true, "kinetic_energy": "Cl 86%", "motion": "bends ZnCl₄ groups"}, {"frequency_cm-1": 174, "symmetry": "B1u (∥ c)", "relative_intensity": 55, "raman_active": false, "kinetic_energy": "Cl 90%", "motion": "bends ZnCl₄ groups"}, {"frequency_cm-1": 177, "symmetry": "B2g", "relative_intensity": null, "raman_active": true, "kinetic_energy": "Cl 79%", "motion": "bends ZnCl₄ groups"}, {"frequency_cm-1": 179, "symmetry": "B3u (∥ a)", "relative_intensity": 44, "raman_active": false, "kinetic_energy": "Cl 85%", "motion": "bends ZnCl₄ groups"}, {"frequency_cm-1": 190, "symmetry": "Au", "relative_intensity": null, "raman_active": false, "kinetic_energy": "Cl 98%", "motion": "bends ZnCl₄ groups"}, {"frequency_cm-1": 194, "symmetry": "B3g", "relative_intensity": null, "raman_active": true, "kinetic_energy": "Cl 84%", "motion": "bends ZnCl₄ groups"}, {"frequency_cm-1": 266, "symmetry": "B2u (∥ b)", "relative_intensity": 57, "raman_active": false, "kinetic_energy": "Cl 67%, Zn 33%", "motion": "stretches Zn–Cl antisymmetrically"}, {"frequency_cm-1": 268, "symmetry": "B3g", "relative_intensity": null, "raman_active": true, "kinetic_energy": "Cl 68%, Zn 32%", "motion": "stretches Zn–Cl antisymmetrically"}, {"frequency_cm-1": 274, "symmetry": "B1u (∥ c)", "relative_intensity": 88, "raman_active": false, "kinetic_energy": "Cl 68%, Zn 32%", "motion": "stretches Zn–Cl antisymmetrically"}, {"frequency_cm-1": 275, "symmetry": "Ag", "relative_intensity": null, "raman_active": true, "kinetic_energy": "Cl 70%, Zn 30%", "motion": "stretches Zn–Cl antisymmetrically"}, {"frequency_cm-1": 275, "symmetry": "B2g", "relative_intensity": null, "raman_active": true, "kinetic_energy": "Cl 70%, Zn 29%", "motion": "stretches Zn–Cl antisymmetrically"}, {"frequency_cm-1": 278, "symmetry": "B3u (∥ a)", "relative_intensity": 100, "raman_active": false, "kinetic_energy": "Cl 69%, Zn 31%", "motion": "stretches Zn–Cl antisymmetrically"}, {"frequency_cm-1": 286, "symmetry": "Au", "relative_intensity": null, "raman_active": false, "kinetic_energy": "Cl 89%", "motion": "stretches Zn–Cl"}, {"frequency_cm-1": 287, "symmetry": "Au", "relative_intensity": null, "raman_active": false, "kinetic_energy": "Cl 83%, Zn 17%", "motion": "stretches Zn–Cl"}, {"frequency_cm-1": 288, "symmetry": "B1g", "relative_intensity": null, "raman_active": true, "kinetic_energy": "Cl 95%", "motion": "stretches Zn–Cl"}, {"frequency_cm-1": 291, "symmetry": "B1u (∥ c)", "relative_intensity": 4, "raman_active": false, "kinetic_energy": "Cl 100%", "motion": "stretches Zn–Cl symmetrically"}, {"frequency_cm-1": 291, "symmetry": "B1g", "relative_intensity": null, "raman_active": true, "kinetic_energy": "Cl 72%, Zn 28%", "motion": "stretches Zn–Cl antisymmetrically"}, {"frequency_cm-1": 292, "symmetry": "Ag", "relative_intensity": null, "raman_active": true, "kinetic_energy": "Cl 99%", "motion": "stretches Zn–Cl symmetrically"}, {"frequency_cm-1": 298, "symmetry": "B2g", "relative_intensity": null, "raman_active": true, "kinetic_energy": "Cl 64%, Zn 36%", "motion": "stretches Zn–Cl antisymmetrically"}, {"frequency_cm-1": 305, "symmetry": "B2u (∥ b)", "relative_intensity": 34, "raman_active": false, "kinetic_energy": "Cl 65%, Zn 34%", "motion": "stretches Zn–Cl antisymmetrically"}, {"frequency_cm-1": 307, "symmetry": "B3u (∥ a)", "relative_intensity": 15, "raman_active": false, "kinetic_energy": "Cl 62%, Zn 37%", "motion": "stretches Zn–Cl antisymmetrically"}, {"frequency_cm-1": 307, "symmetry": "B3g", "relative_intensity": null, "raman_active": true, "kinetic_energy": "Cl 64%, Zn 36%", "motion": "stretches Zn–Cl antisymmetrically"}]}, "ground_state": {"method": "r²SCAN+rVV10", "program": "dft", "energy_above_hull_meV_per_atom": 0, "magnetic_order": "none"}, "notes_on_the_results": {"notes": ["The second strongest line, at 274 cm⁻¹, is 88% as strong as the strongest, so a small error could make them change places.", "The Born charges, as means over directions and each element's atoms, are 2.65 for Ba, 1.91 for Zn and −1.14 for Cl. A line's dipole needn't follow from the mean Born charges, since their principal values run from −1.65 to −0.63 for Cl.", "The lowest vibration at Γ, at 19 cm⁻¹, is too near zero to tell whether the crystal would distort."]}, "run_times": {"this_property": ["r²SCAN+rVV10 finite-difference Γ-point phonons with their ground state (24 atoms, 16 k-points): 2.7 min on 16 vCPUs (Intel Xeon).", "r²SCAN DFPT permittivity and Born charges with their ground state (24 atoms, 16 k-points, further k-points of its own for the field's response): 25 s on 16 vCPUs (AMD EPYC).", "Together these used 50 vCPU-minutes."]}}